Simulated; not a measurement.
{"material": "Os(0001) on C(001) (diamond structure)", "family": "metal films on covalent crystals", "design": {"metal": "Os(0001)", "substrate": "diamond(001)"}, "interface": "Os(0001) on C(001) (diamond structure)", "metal_structure": "hcp", "model": "A clean film on a clean face, at 0 K. It is strained to a common cell with at least six of its atoms to a layer, and never to a smaller one or a multiple of that, even where the two lattices match, so it usually meets the face at many different sites. The work of adhesion is the work to part them, or twice the metal's surface energy if that is less. The contact angle follows from it by the Young–Dupré equation.", "method": "r²SCAN+rVV10 with PAW at 450 eV, in the DFT code. The learned potential PET-MAD searched for the face's reconstruction and the film's placing, and DFT relaxed the lowest that it found, with the ceramic's lower half held and the film's outer layers rigid. There is no dipole correction. Each material's crystal and surface energy, and an insulator's band edges, were calculated once beforehand, and aren't among this design's timed runs.", "check_against_measurements": {"summary": "This method failed its check. The work of adhesion was compared with published wetting, mostly read at second hand. Nearly all is of liquid drops, whose works were divided by 0.78, the median ratio of the liquids' measured tensions to the calculated surface energies. On 27 pairs, changes were 0.65 J/m² off, where 0.45 was allowed and predicting none gives 0.61, and the values were 0.7 J/m² too high on average, perhaps because the measured faces were oxidised. Changes of metal on one crystal were 0.44 off, against 0.70, and changes of crystal 0.92, against 0.36. The angle was not scored, and the height and the barrier are unchecked. Only six of the listed crystals were compared, and no film of Sb, Bi or a compound.", "properties": {}}, "known_limit": "The work to part is the strained film's, while the metal's surface energy is the unstrained one. The contact angle, the cap on the work of adhesion and any interface energy therefore mix the two, and may be biased where the strain changes the film's area by over 5%, as it does in this cell. The size of that bias wasn't calculated.", "work_of_adhesion_J_per_m2": 4.18, "work_to_part_J_per_m2": 4.18, "work_to_part_before_sides_relax_J_per_m2": 5.84, "work_to_part_by_PET_MAD_J_per_m2": 3.21, "given_back_as_sides_relax_J_per_m2": {"film": 0.27, "ceramic": 1.38}, "contact_angle_degrees": 82, "metal_surface_energy_J_per_m2": 3.64, "ceramic_surface_energy_mean_of_both_faces_J_per_m2": 5.57, "first_layer_above_highest_ceramic_atom_angstrom": 1.96, "first_layer_to_nearest_ceramic_atom": {"Os–C": {"least_angstrom": 2.1, "mean_angstrom": 2.21, "film_atoms": 11, "film_atoms_near_the_least": 10, "near_means_within_angstrom": 0.35}}, "in_the_top_angstrom_of_a_cell_of_the_bare_face": "4 C", "area_angstrom2": 76.0, "film_principal_strains": [0.064, 0.0052], "angle_as_laid_between_film_shortest_in_plane_bond_and_face_shortest_repeat_degrees": 18.4, "k_mesh": [4, 3, 1], "electron_barrier_with_HSE06_edges_eV": 4.56, "ceramic_HSE06_gap_on_its_mesh_eV": 5.34, "barrier_range_over_the_middle_atoms_eV": 0.42, "barrier_definition": "The bulk's HSE06 conduction edge, lined up on the electrostatic potential at the slab's middle atoms, less the slab's r²SCAN+rVV10 Fermi level. The range is the span of those atoms' line-ups. That span is between single sites of a thin, relaxed slab, and isn't the mean's error. In 173 test designs the innermost atoms alone moved the mean by at most about 0.25 eV.", "bulk_HSE06_and_r2SCAN_edges_seconds_on_16_CPUs": 7, "structure_relaxed_by_PET_MAD": {"cell_angstrom": [[0.0, 7.548, 0.0], [-10.064, 0.0, 0.0], [0.0, 0.0, 27.165]], "elements": ["C", "C", "C", "C", "C", "C", "C", "C", "C", "C", "C", "C", "C", "C", "C", "C", "C", "C", "C", "C", "C", "C", "C", "C", "C", "C", "C", "C", "C", "C", "C", "C", "C", "C", "C", "C", "C", "C", "C", "C", "C", "C", "C", "C", "C", "C", "C", "C", "C", "C", "C", "C", "C", "C", "C", "C", "C", "C", "C", "C", "C", "C", "C", "C", "C", "C", "C", "C", "C", "C", "C", "C", "C", "C", "C", "C", "C", "C", "C", "C", "C", "C", "C", "C", "C", "C", "C", "C", "C", "C", "C", "C", "C", "C", "C", "C", "C", "C", "C", "C", "C", "C", "C", "C", "C", "C", "C", "C", "C", "C", "C", "C", "C", "C", "C", "C", "C", "C", "C", "C", "Os", "Os", "Os", "Os", "Os", "Os", "Os", "Os", "Os", "Os", "Os", "Os", "Os", "Os", "Os", "Os", "Os", "Os", "Os", "Os", "Os", "Os", "Os", "Os", "Os", "Os", "Os", "Os", "Os", "Os", "Os", "Os", "Os", "Os", "Os", "Os", "Os", "Os", "Os", "Os", "Os", "Os", "Os", "Os"], "positions_angstrom": [[-4.344, 1.26, 5.5], [-4.344, 3.776, 5.5], [-4.344, 6.292, 5.5], [-9.376, 1.26, 5.5], [-9.376, 3.776, 5.5], [-9.376, 6.292, 5.5], [-0.688, 1.26, 5.5], [-0.688, 3.776, 5.5], [-0.688, 6.292, 5.5], [-5.72, 1.26, 5.5], [-5.72, 3.776, 5.5], [-5.72, 6.292, 5.5], [-3.866, 0.002, 6.179], [-3.866, 2.517, 6.179], [-3.866, 5.033, 6.179], [-8.898, 0.002, 6.179], [-8.898, 2.517, 6.179], [-8.898, 5.033, 6.179], [-1.166, 0.002, 6.179], [-1.166, 2.518, 6.179], [-1.166, 5.034, 6.179], [-6.198, 0.002, 6.179], [-6.198, 2.518, 6.179], [-6.198, 5.034, 6.179], [-5.032, 0.001, 7.237], [-5.032, 2.517, 7.237], [-5.032, 5.033, 7.237], [-0.0, 0.001, 7.237], [-0.0, 2.517, 7.237], [-0.0, 5.033, 7.237], [-2.516, 0.001, 6.983], [-2.516, 2.517, 6.983], [-2.516, 5.033, 6.983], [-7.548, 0.001, 6.983], [-7.548, 2.517, 6.983], [-7.548, 5.033, 6.983], [-2.516, 1.259, 7.928], [-2.516, 3.775, 7.928], [-2.516, 6.291, 7.928], [-7.548, 1.259, 7.928], [-7.548, 3.775, 7.928], [-7.548, 6.291, 7.928], [-5.032, 1.259, 8.072], [-5.032, 3.775, 8.072], [-5.032, 6.291, 8.072], [-0.0, 1.259, 8.072], [-0.0, 3.775, 8.072], [-0.0, 6.291, 8.072], [-3.774, 1.258, 8.896], [-3.774, 3.774, 8.896], [-3.774, 6.29, 8.896], [-8.806, 1.258, 8.896], [-8.806, 3.774, 8.896], [-8.806, 6.29, 8.896], [-1.258, 1.258, 8.896], [-1.258, 3.774, 8.896], [-1.258, 6.29, 8.896], [-6.29, 1.258, 8.896], [-6.29, 3.774, 8.896], [-6.29, 6.29, 8.896], [-3.751, -0.003, 9.787], [-3.751, 2.513, 9.788], [-3.751, 5.026, 9.789], [-8.783, 0.003, 9.78], [-8.784, 2.521, 9.782], [-8.785, 5.036, 9.783], [-1.281, 0.003, 9.787], [-1.282, 2.522, 9.789], [-1.283, 5.035, 9.789], [-6.313, -0.003, 9.78], [-6.312, 2.511, 9.782], [-6.313, 5.027, 9.782], [-5.034, -0.017, 10.619], [-5.03, 2.494, 10.622], [-5.032, 5.01, 10.622], [0.001, 0.018, 10.618], [-0.002, 2.54, 10.623], [-0.004, 5.054, 10.623], [-2.517, 0.0, 10.74], [-2.517, 2.519, 10.745], [-2.517, 5.029, 10.745], [-7.548, -0.0, 10.72], [-7.548, 2.514, 10.719], [-7.55, 5.034, 10.72], [-2.519, 1.265, 11.669], [-2.519, 3.775, 11.693], [-2.514, 6.284, 11.67], [-7.55, 1.252, 11.645], [-7.551, 3.773, 11.633], [-7.547, 6.295, 11.646], [-5.038, 6.264, 11.461], [-5.038, 1.229, 11.474], [-5.038, 3.738, 11.472], [0.006, 6.321, 11.473], [0.007, 1.286, 11.461], [0.0, 3.812, 11.475], [-3.876, 1.221, 12.485], [-3.879, 3.726, 12.513], [-3.875, 6.255, 12.47], [-8.886, 1.285, 12.46], [-8.88, 3.808, 12.448], [-8.88, 6.327, 12.464], [-1.158, 1.295, 12.467], [-1.163, 3.822, 12.517], [-1.155, 6.328, 12.482], [-6.216, 1.22, 12.462], [-6.224, 3.738, 12.445], [-6.211, 6.262, 12.46], [-4.231, -0.062, 13.275], [-4.282, 2.451, 13.295], [-4.296, 4.986, 13.266], [-9.246, 0.048, 13.271], [-9.256, 2.559, 13.222], [-9.177, 5.074, 13.281], [-0.795, 0.061, 13.272], [-0.748, 2.562, 13.27], [-0.757, 5.102, 13.298], [-5.847, -0.048, 13.274], [-5.932, 2.469, 13.279], [-5.85, 4.984, 13.217], [-2.621, 3.906, 15.457], [-1.468, 0.817, 15.174], [-0.748, 5.731, 15.333], [-5.346, 4.656, 15.238], [-4.321, 1.917, 15.336], [-3.557, 6.784, 15.224], [-8.156, 5.156, 15.229], [-7.006, 2.466, 15.215], [-6.224, 7.331, 15.328], [-9.749, 2.898, 15.237], [-8.901, 0.276, 15.334], [-3.779, 5.056, 17.371], [-2.764, 2.168, 17.38], [-1.916, 7.033, 17.35], [-6.49, 5.647, 17.374], [-5.585, 2.975, 17.337], [-4.637, 0.164, 17.374], [-9.203, 6.301, 17.373], [-8.302, 3.586, 17.346], [-7.372, 0.885, 17.375], [-0.949, 4.219, 17.391], [-10.127, 1.488, 17.357], [-2.518, 3.824, 19.509], [-1.603, 1.079, 19.509], [-0.688, 5.883, 19.509], [-5.262, 4.51, 19.509], [-4.348, 1.766, 19.509], [-3.433, 6.569, 19.509], [-8.007, 5.196, 19.509], [-7.092, 2.452, 19.509], [-6.177, 7.255, 19.509], [-9.837, 3.138, 19.509], [-8.922, 0.393, 19.509], [-3.738, 4.968, 21.665], [-2.823, 2.223, 21.665], [-1.908, 7.026, 21.665], [-6.482, 5.654, 21.665], [-5.568, 2.909, 21.665], [-4.653, 0.165, 21.665], [-9.227, 6.34, 21.665], [-8.312, 3.595, 21.665], [-7.397, 0.851, 21.665], [-0.993, 4.282, 21.665], [-10.142, 1.537, 21.665]]}, "structure_relaxed_by_DFT": {"cell_angstrom": [[0.0, 7.548, 0.0], [-10.064, 0.0, 0.0], [0.0, 0.0, 27.165]], "elements": ["C", "C", "C", "C", "C", "C", "C", "C", "C", "C", "C", "C", "C", "C", "C", "C", "C", "C", "C", "C", "C", "C", "C", "C", "C", "C", "C", "C", "C", "C", "C", "C", "C", "C", "C", "C", "C", "C", "C", "C", "C", "C", "C", "C", "C", "C", "C", "C", "C", "C", "C", "C", "C", "C", "C", "C", "C", "C", "C", "C", "C", "C", "C", "C", "C", "C", "C", "C", "C", "C", "C", "C", "C", "C", "C", "C", "C", "C", "C", "C", "C", "C", "C", "C", "C", "C", "C", "C", "C", "C", "C", "C", "C", "C", "C", "C", "C", "C", "C", "C", "C", "C", "C", "C", "C", "C", "C", "C", "C", "C", "C", "C", "C", "C", "C", "C", "C", "C", "C", "C", "Os", "Os", "Os", "Os", "Os", "Os", "Os", "Os", "Os", "Os", "Os", "Os", "Os", "Os", "Os", "Os", "Os", "Os", "Os", "Os", "Os", "Os", "Os", "Os", "Os", "Os", "Os", "Os", "Os", "Os", "Os", "Os", "Os", "Os", "Os", "Os", "Os", "Os", "Os", "Os", "Os", "Os", "Os", "Os"], "positions_angstrom": [[-4.344, 1.26, 5.5], [-4.344, 3.776, 5.5], [-4.344, 6.292, 5.5], [-9.376, 1.26, 5.5], [-9.376, 3.776, 5.5], [-9.376, 6.292, 5.5], [-0.688, 1.26, 5.5], [-0.688, 3.776, 5.5], [-0.688, 6.292, 5.5], [-5.72, 1.26, 5.5], [-5.72, 3.776, 5.5], [-5.72, 6.292, 5.5], [-3.866, 0.002, 6.179], [-3.866, 2.517, 6.179], [-3.866, 5.033, 6.179], [-8.898, 0.002, 6.179], [-8.898, 2.517, 6.179], [-8.898, 5.033, 6.179], [-1.166, 0.002, 6.179], [-1.166, 2.518, 6.179], [-1.166, 5.034, 6.179], [-6.198, 0.002, 6.179], [-6.198, 2.518, 6.179], [-6.198, 5.034, 6.179], [-5.032, 0.001, 7.237], [-5.032, 2.517, 7.237], [-5.032, 5.033, 7.237], [-0.0, 0.001, 7.237], [-0.0, 2.517, 7.237], [-0.0, 5.033, 7.237], [-2.516, 0.001, 6.983], [-2.516, 2.517, 6.983], [-2.516, 5.033, 6.983], [-7.548, 0.001, 6.983], [-7.548, 2.517, 6.983], [-7.548, 5.033, 6.983], [-2.516, 1.259, 7.928], [-2.516, 3.775, 7.928], [-2.516, 6.291, 7.928], [-7.548, 1.259, 7.928], [-7.548, 3.775, 7.928], [-7.548, 6.291, 7.928], [-5.032, 1.259, 8.072], [-5.032, 3.775, 8.072], [-5.032, 6.291, 8.072], [-0.0, 1.259, 8.072], [-0.0, 3.775, 8.072], [-0.0, 6.291, 8.072], [-3.774, 1.258, 8.896], [-3.774, 3.774, 8.896], [-3.774, 6.29, 8.896], [-8.806, 1.258, 8.896], [-8.806, 3.774, 8.896], [-8.806, 6.29, 8.896], [-1.258, 1.258, 8.896], [-1.258, 3.774, 8.896], [-1.258, 6.29, 8.896], [-6.29, 1.258, 8.896], [-6.29, 3.774, 8.896], [-6.29, 6.29, 8.896], [-3.751, -0.001, 9.784], [-3.749, 2.514, 9.788], [-3.75, 5.026, 9.786], [-8.783, 0.002, 9.781], [-8.782, 2.52, 9.782], [-8.783, 5.036, 9.782], [-1.282, 0.003, 9.785], [-1.281, 2.522, 9.788], [-1.282, 5.034, 9.787], [-6.314, -0.002, 9.781], [-6.311, 2.512, 9.785], [-6.313, 5.026, 9.782], [-5.034, -0.016, 10.615], [-5.026, 2.494, 10.625], [-5.031, 5.008, 10.62], [0.0, 0.018, 10.617], [0.0, 2.539, 10.62], [-0.0, 5.055, 10.62], [-2.517, 0.002, 10.737], [-2.517, 2.52, 10.744], [-2.518, 5.031, 10.742], [-7.55, -0.001, 10.726], [-7.548, 2.513, 10.727], [-7.549, 5.033, 10.726], [-2.518, 1.266, 11.669], [-2.514, 3.777, 11.689], [-2.517, 6.287, 11.664], [-7.551, 1.25, 11.654], [-7.547, 3.773, 11.646], [-7.549, 6.292, 11.654], [-5.041, 6.263, 11.452], [-5.037, 1.229, 11.475], [-5.03, 3.737, 11.478], [0.004, 6.318, 11.473], [0.004, 1.285, 11.459], [0.005, 3.813, 11.471], [-3.865, 1.221, 12.482], [-3.865, 3.731, 12.526], [-3.875, 6.264, 12.449], [-8.892, 1.281, 12.464], [-8.877, 3.81, 12.461], [-8.885, 6.325, 12.469], [-1.165, 1.298, 12.462], [-1.157, 3.83, 12.495], [-1.17, 6.333, 12.475], [-6.217, 1.211, 12.466], [-6.215, 3.732, 12.451], [-6.211, 6.257, 12.455], [-4.228, -0.065, 13.263], [-4.255, 2.446, 13.311], [-4.288, 5.004, 13.278], [-9.258, 0.042, 13.276], [-9.256, 2.56, 13.231], [-9.166, 5.075, 13.296], [-0.815, 0.066, 13.267], [-0.763, 2.572, 13.262], [-0.796, 5.105, 13.294], [-5.847, -0.056, 13.273], [-5.934, 2.461, 13.288], [-5.834, 4.979, 13.22], [-2.428, 3.538, 15.341], [-1.508, 0.692, 15.222], [-0.769, 5.638, 15.33], [-5.458, 4.585, 15.242], [-4.343, 1.76, 15.329], [-3.598, 6.679, 15.188], [-8.142, 5.092, 15.254], [-7.02, 2.352, 15.207], [-6.252, 7.227, 15.332], [-9.914, 2.838, 15.243], [-8.946, 0.192, 15.342], [-3.746, 4.843, 17.333], [-2.812, 2.048, 17.375], [-1.96, 6.89, 17.35], [-6.505, 5.517, 17.389], [-5.612, 2.83, 17.334], [-4.661, 0.022, 17.384], [-9.234, 6.184, 17.391], [-8.324, 3.456, 17.349], [-7.415, 0.758, 17.376], [-0.999, 4.121, 17.377], [-10.156, 1.37, 17.368], [-2.551, 3.693, 19.454], [-1.636, 0.948, 19.454], [-0.721, 5.751, 19.454], [-5.295, 4.379, 19.454], [-4.38, 1.634, 19.454], [-3.466, 6.437, 19.454], [-8.04, 5.065, 19.454], [-7.125, 2.32, 19.454], [-6.21, 7.123, 19.454], [-9.87, 3.006, 19.454], [-8.955, 0.262, 19.454], [-3.77, 4.836, 21.61], [-2.856, 2.092, 21.61], [-1.941, 6.895, 21.61], [-6.515, 5.522, 21.61], [-5.6, 2.778, 21.61], [-4.685, 0.033, 21.61], [-9.26, 6.209, 21.61], [-8.345, 3.464, 21.61], [-7.43, 0.719, 21.61], [-1.026, 4.15, 21.61], [-10.175, 1.405, 21.61]]}, "run_times": ["search of a film's placings with PET-MAD (164 atoms): 69 s on 16 vCPUs (AMD EPYC).", "r²SCAN+rVV10 relaxation of a slab, 5 runs (44 to 164 atoms): 41 to 1,002 s each on 16 vCPUs (AMD EPYC, Intel Xeon).", "r²SCAN+rVV10 levels of a slab (164 atoms): 122 s on 16 vCPUs (Intel Xeon)."]}